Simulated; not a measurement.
{"formula": "ScPtZnIn", "space_group": "F-43m", "property": "band gap", "method": {"name": "HSE06, without phonons or spin–orbit coupling", "program": "dft", "known_error": "In our tests HSE06 closed several narrow gaps, of up to 0.3 eV, and an optical one of 0.75 eV. A zero can also be false where the real crystal has a lower symmetry."}, "structure": {"cell": {"a": 6.547}, "sites": [["Sc", "4a", 0, 0, 0], ["Pt", "4c", 0.25, 0.25, 0.25], ["Zn", "4d", 0.75, 0.75, 0.75], ["In", "4b", 0.5, 0.5, 0.5]], "relaxed_in": "r²SCAN", "starting_structure": "a calculated one from the Alexandria database"}, "values": {"band_gap_eV": 0.0, "band_gap_with_spin_orbit_eV": null}, "ground_state": {"method": "r²SCAN", "program": "dft", "energy_above_hull_meV_per_atom": 71, "band_gap_eV": 0.0, "band_gap_with_spin_orbit_eV": 0.0, "magnetic_order": "none"}, "notes_on_the_results": {"notes": ["HSE06 with spin–orbit coupling wasn't run, since so plain a metal would have no gap with it either."]}, "run_times": {"this_property": ["HSE06 single point with band energies (4 atoms, 6×6×6 k-mesh, bands at 4 k-points): 13 s on 16 vCPUs (AMD EPYC)."]}}